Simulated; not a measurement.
{"formula": "C10H16Ag2Br4N4", "space_group": "P2_1/c", "property": "relaxed structure and formation energy", "method": {"name": "r²SCAN+rVV10", "program": "dft", "known_error": "On molecular and organic crystals with hydrogen in our tests, none with a Hubbard U, it put 14 formation energies 0.1 eV per atom below their measured enthalpies, and made volumes 5% too small, on average. Its competing phases and elements may have used any of our builds. Put on one zero, their energies agreed within 0.13 meV per atom in nine of ten, but about one magnetic run in fifty ended in another state."}, "notes": ["The hull is built from a list of measured and predicted phases of these elements, in the same method. Most of those were relaxed by a learned potential and then loosely by DFT, which in a few left the potential's cell as it was.", "In our tests the cohesive energies of 22 transition metals missed by 0.4 eV per atom on average, and a compound carries its elements' errors in proportion.", "The formation energy leaves out zero-point energy, which matters with so much hydrogen.", "An organic compound can lie far above the hull and still keep, since its bonds change only over high barriers.", "The groups are judged by their atoms' distances, and leave out bonds to metals.", "A label such as C1 counts that element's sites, in the structure's order.", "The formation energy is relative to fcc Ag, graphite, N₂ molecules, H₂ molecules and solid Br₂.", "Our list of phases has no other structure of this formula, so none was compared.", "r²SCAN+rVV10 puts Cu's and Ag's filled d levels too high, so such a compound's gap is typically 0.6 to 1.1 eV too narrow, and can close."], "structure": {"cell": {"a": 8.912, "b": 12.546, "c": 8.049, "beta": 103.83}, "sites": [["Ag", "4e", 0.0849, 0.1275, 0.0251], ["C", "4e", 0.0375, 0.5417, 0.954], ["C", "4e", 0.2202, 0.6578, 0.1572], ["C", "4e", 0.3208, 0.5101, 0.0805], ["C", "4e", 0.4346, 0.5639, 0.1913], ["C", "4e", 0.4502, 0.7334, 0.3598], ["N", "4e", 0.1885, 0.5705, 0.06], ["N", "4e", 0.3695, 0.6557, 0.2361], ["H", "4e", 0.0328, 0.1138, 0.5712], ["H", "4e", 0.054, 0.5107, 0.8328], ["H", "4e", 0.138, 0.7188, 0.1687], ["H", "4e", 0.3194, 0.0649, 0.5143], ["H", "4e", 0.4744, 0.698, 0.487], ["H", "4e", 0.3772, 0.6964, 0.8536], ["H", "4e", 0.4414, 0.2547, 0.1722], ["H", "4e", 0.4455, 0.0447, 0.2556], ["Br", "4e", 0.1836, 0.2334, 0.3217], ["Br", "4e", 0.2143, 0.5687, 0.5654]], "relaxed_in": "r²SCAN+rVV10", "before_relaxation": {"source": "a measured one from the Crystallography Open Database", "space_group": "P2_1/c", "cell": {"a": 9.131, "b": 12.528, "c": 8.246, "beta": 104.74}, "sites": [["Ag", "4e", 0.0873, 0.1277, 0.0245], ["C", "4e", 0.0411, 0.5405, 0.9569], ["C", "4e", 0.2259, 0.6489, 0.1612], ["C", "4e", 0.3147, 0.5014, 0.086], ["C", "4e", 0.4268, 0.5516, 0.197], ["C", "4e", 0.4553, 0.7229, 0.361], ["N", "4e", 0.1925, 0.5647, 0.0649], ["N", "4e", 0.3727, 0.6423, 0.2393], ["H", "4e", 0.0178, 0.1057, 0.5664], ["H", "4e", 0.0508, 0.5115, 0.851], ["H", "4e", 0.1598, 0.7031, 0.1729], ["H", "4e", 0.3205, 0.0638, 0.534], ["H", "4e", 0.4245, 0.7175, 0.4632], ["H", "4e", 0.4326, 0.707, 0.8142], ["H", "4e", 0.4377, 0.2102, 0.1174], ["H", "4e", 0.4747, 0.0268, 0.2628], ["Br", "4e", 0.1745, 0.237, 0.3151], ["Br", "4e", 0.2075, 0.5704, 0.5713]]}}, "values": {"formation_energy_eV_per_atom": -0.181, "energy_above_hull_meV_per_atom": 219, "cohesive_energy_eV_per_atom": 4.23, "band_gap_eV": 3.2, "gap_is_direct": false, "least_direct_gap_eV": 3.23, "density_g_per_cm3": 2.77, "volume_Å3_per_atom": 12.14, "magnetic_order": "none", "covalent_groups_of_non_metals_per_formula_unit": {"C10H16N4": 1}, "dimensions_of_bonding": 2, "is_polar": false, "nearest_neighbours_Å": {"C–H": 1.08, "C–N": 1.33, "H–Br": 2.67, "Ag–Br": 2.68}, "neighbours": {"Ag": "4 Br (1 at 2.68, 2 at 2.69 and 1 at 2.71 Å) [AgBr₄ tetrahedron, angles 98 to 118°]", "C1": "2 H at 1.09 Å (109° apart), 1 N at 1.46 Å and 1 C at 1.53 Å (N–C–C 110°)", "C2": "1 H at 1.08 Å and 2 N at 1.33 and 1.34 Å (N–C–N 108°)", "C3 and C4": "1 H at 1.08 Å, 1 C at 1.36 Å and 1 N at 1.38 Å (C–C–N 107°)", "C5": "3 H at 1.09 Å and 1 N at 1.46 Å", "N1 and N2": "3 C at 1.33 to 1.46 Å", "H1, H2, H3, H4, H5, H6, H7 and H8": "1 C at 1.08 to 1.09 Å", "Br1": "2 Ag at 2.68 and 2.69 Å (141° apart)", "Br2": "1 H at 2.67 Å (bonded to another atom) and 2 Ag at 2.69 and 2.71 Å (Ag–Br–Ag 81°)"}, "shortest_distances_of_other_pairs_Å": {"Ag–Ag": 3.52}, "lowest_mixture_of_other_formulas": [{"formula": "NH4Br", "space_group": "P-43m", "share_of_atoms": 0.667, "formation_energy_eV_per_atom": -0.6, "structure_is_from": "the Materials Project"}, {"formula": "C", "share_of_atoms": 0.278}, {"formula": "Ag", "share_of_atoms": 0.056}], "energy_above_that_mixture_meV_per_atom": 219}, "measured": ["Measured at 291 K: a = 9.131 Å, b = 12.528 Å, c = 8.246 Å and β = 104.74° (Zhang et al., Inorganica Chimica Acta, 2015; COD 1518331). The relaxed volume is 4.2% smaller. In the measured cell, the relaxed fractional coordinates put every atom but H within 0.19 Å of its measured place, and every H within 0.72 Å. A measured place of H is often rough, above all where it was found with X-rays, which hardly see H and put it too near the atom that it is bonded to.", "Measured: volume 12.67 Å³/atom (291 K, diffraction)."], "notes_on_the_results": {"notes": ["DFT reaches this structure both by itself and after a learned potential has taken the relaxation's first steps. No distortion of lower symmetry was looked for, except any that an order of spins or orbitals brings, so the crystal may be unstable against one.", "Through its 4 Br, Ag shares an edge with 1 Ag, and corners with 2 Ag (Ag–Br–Ag 141°). That count leaves out C and N.", "The strongest bonds, judged by their lengths, form layers and separate C₁₀H₁₆N₄ groups, and the shortest contact between those is H–H at 2.60 Å. That joins two of one kind of part, and not parts of different kinds. Between atoms other than H it is N–Br at 3.45 Å.", "No moments survive from a start with parallel spins.", "The band gap is indirect, from Γ to a point near k = (0.5, 0.25, 0). The least direct gap lies at a point near k = (0.5, 0.16, 0). Here k is in the reciprocal axes of the conventional cell."]}, "run_times": {"relaxation_and_ground_state": ["The learned potential PET-MAD, first guess at the structure, which DFT may not use (72 atoms): 54 s on 4 vCPUs (AMD EPYC).", "r²SCAN+rVV10 single point, 2 runs (72 atoms, 12 k-points, spin-polarised): 19 to 21 s each on 16 vCPUs (AMD EPYC).", "r²SCAN+rVV10 relaxation, 3 runs (72 atoms): from 32 s (48 k-points, 2 steps) to 43 s (12 k-points, 11 steps) on 16 vCPUs (AMD EPYC), summing to 1.9 min.", "r²SCAN+rVV10 single point with band energies, 3 runs (72 atoms, 12 k-points): from 22 s (bands at 8 k-points) to 38 s (bands at 55 k-points) on 16 vCPUs (AMD EPYC), summing to 85 s.", "Together these used 67 vCPU-minutes."]}}